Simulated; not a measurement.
{"formula": "ZnGaAlTeSe3", "space_group": "P1", "property": "Seebeck coefficient against doping and temperature", "of": {"carriers": "electrons"}, "method": {"name": "Boltzmann equation at a constant relaxation time, on HSE06's bands with spin–orbit coupling, as our own script fitted them to its levels and r²SCAN's", "program": "The DFT code and BoltzTraP2 26.3.1", "known_error": "In our only tests with gaps over 1 eV in r²SCAN, on three oxides and TiCoSb, whose gaps reach 2.2 eV, it fell short of all 14 measured coefficients, typically by a third."}, "notes": ["BoltzTraP2 interpolated the bands from 631 k-points that symmetry leaves distinct, and misses further points near the edges by about 1 meV.", "Each mass is that of one parabolic band with as many electrons and the same conductivity or Seebeck coefficient.", "The values without an axis are for grains of all orientations side by side. In so low a symmetry the axes are the conductivity's principal ones, which are found anew at each doping and temperature.", "While one sign of carrier conducts, the coefficient depends on how the relaxation time changes with energy, and not on its length. The second set of values has scattering in proportion to the density of states, which in doped crystals missed measurements by more, nearly always falling short, and sometimes had the wrong sign.", "Doping only moves the Fermi level in the static crystal's bands, which is crude at 10²¹ per cm³. Phonon drag and polarons are left out, and whether the crystal can be so doped or so heated isn't calculated.", "The remaining notes are on the crystal's structure and ground state.", "The gap in r²SCAN+rVV10 is typically 20 to 30% too narrow, by our tests.", "With spin–orbit coupling a gap in r²SCAN+rVV10 is usually too narrow, so it needn't be nearer the real one than the gap without."], "values": {"net_doping_per_cm3": [1e+18, 1e+19, 1e+20, 1e+21], "seebeck_coefficient_microvolt_per_K": {"300 K": [-293, -134, -84, -38], "600 K": [-451, -272, -153, -75], "900 K": [-567, -376, -217, -108]}, "seebeck_coefficient_with_scattering_by_density_of_states_microvolt_per_K": {"300 K": [-232, -59, -2, 13], "600 K": [-328, -140, -17, 11], "900 K": [-411, -218, -60, 2]}, "seebeck_coefficient_by_axis_microvolt_per_K": {"best conducting": {"300 K": [-293, -136, -85, -44], "600 K": [-455, -276, -157, -86], "900 K": [-574, -383, -224, -121]}, "second": {"300 K": [-294, -134, -85, -33], "600 K": [-451, -272, -153, -66], "900 K": [-565, -374, -213, -99]}, "third": {"300 K": [-290, -130, -81, -34], "600 K": [-445, -266, -149, -65], "900 K": [-560, -368, -210, -94]}}, "conductivity_over_relaxation_time_1e18_per_ohm_m_s": {"300 K": [0.13, 1.2, 8.2, 48], "600 K": [0.1, 0.97, 7.5, 46], "900 K": [0.076, 0.74, 6.4, 42]}, "conductivity_over_relaxation_time_by_axis_1e18_per_ohm_m_s": {"best conducting": {"300 K": [0.16, 1.5, 10, 64], "600 K": [0.13, 1.2, 9.4, 62], "900 K": [0.096, 0.94, 8.2, 58]}, "second": {"300 K": [0.13, 1.2, 8.0, 45], "600 K": [0.099, 0.93, 7.2, 42], "900 K": [0.073, 0.71, 6.1, 38]}, "third": {"300 K": [0.11, 1.0, 6.4, 35], "600 K": [0.083, 0.78, 5.7, 33], "900 K": [0.06, 0.58, 4.9, 30]}}, "fermi_level_above_the_conduction_band_bottom_eV": {"300 K": [-0.02, 0.07, 0.2, 0.45], "600 K": [-0.12, 0.01, 0.17, 0.43], "900 K": [-0.27, -0.08, 0.12, 0.39]}, "conductivity_mass_in_electron_masses": {"300 K": [0.21, 0.23, 0.34, 0.58], "600 K": [0.28, 0.29, 0.38, 0.62], "900 K": [0.37, 0.38, 0.44, 0.67]}, "seebeck_mass_in_electron_masses": {"300 K": [0.21, 0.24, 0.63, 1.3], "600 K": [0.36, 0.41, 0.68, 1.3], "900 K": [0.59, 0.62, 0.8, 1.3]}, "highest_power_factor_over_relaxation_time_1e10_W_per_m_K2_s": {"300 K": 7.1, "600 K": 25, "900 K": 49}, "doping_at_that_power_factor_per_cm3": {"300 K": 1e+21, "600 K": 1e+21, "900 K": 1e+21}, "seebeck_coefficient_at_that_power_factor_microvolt_per_K": {"300 K": -38, "600 K": -75, "900 K": -108}, "with_a_coefficient_of_at_least_100_microvolt_per_K": {"highest_power_factor_over_relaxation_time_1e10_W_per_m_K2_s": {"300 K": 4.7, "600 K": 23}, "doping_at_that_power_factor_per_cm3": {"300 K": 5e+19, "600 K": 4e+20}, "seebeck_coefficient_at_that_power_factor_microvolt_per_K": {"300 K": -100, "600 K": -100}}, "gap_of_these_bands_eV": 2.5}, "structure": {"cell": {"a": 5.646, "b": 5.669, "c": 6.771, "alpha": 113.42, "beta": 113.74, "gamma": 91.04}, "sites": [["Zn", "1a", 0, 0, 0], ["Ga", "1a", 0.2261, 0.7413, 0.4876], ["Al", "1a", 0.4832, 0.518, 0.0021], ["Te", "1a", 0.6199, 0.1418, 0.7199], ["Se", "1a", 0.1025, 0.6117, 0.7395], ["Se", "1a", 0.3775, 0.3831, 0.257], ["Se", "1a", 0.8571, 0.8846, 0.2559]], "relaxed_in": "r²SCAN+rVV10", "starting_structure": "a calculated one from the Open Quantum Materials Database"}, "ground_state": {"method": "r²SCAN+rVV10", "program": "dft", "energy_above_hull_meV_per_atom": 29, "magnetic_order": "none"}, "notes_on_the_results": {"notes": ["The bands are r²SCAN's, corrected by a fit to HSE06's own levels at 48 k-points. Near the edges the fit misses a point that is left out of it by about 5 meV, on average.", "The bands have a gap of 2.50 eV, against a gap of 2.12 eV in r²SCAN with spin–orbit coupling.", "Within 0.3 eV of their bottom, the conduction bands have minima at Γ (one valley), at the zone-boundary point k = (0, 0, 0.5) (one valley, 0.14 eV higher) and at the zone-boundary point k = (0.5, −0.5, 0) (one valley, 0.15 eV higher). Here k is in the reciprocal axes of the conventional cell. Valleys with a barrier of under 15 meV between them count as one.", "The highest power factor is sought among the dopings of 10¹⁷ to 10²¹ per cm³ that give the coefficient the carriers' own sign, and leave the Fermi level within 0.5 eV of the gap. At 300, 600 and 900 K it is still rising at one of those limits. At 300 and 600 K its coefficient is under 100 μV/K in size, so the carriers' own conduction of heat would leave a poor thermoelectric."]}, "run_times": {"this_property": ["r²SCAN single point (7 atoms, 4×4×4 k-mesh): 10 s on 4 vCPUs (AMD EPYC).", "r²SCAN single point (7 atoms, 294 k-points): 11 s on 16 vCPUs (AMD EPYC).", "r²SCAN single point with band energies (7 atoms, 4×4×4 k-mesh, bands at 202 k-points): 9 s on 16 vCPUs (AMD EPYC).", "r²SCAN single point with band energies (7 atoms, 4×4×4 k-mesh, bands at 14 k-points): 15 s on 4 vCPUs (AMD EPYC).", "r²SCAN+SOC single point with band energies, 8 runs (7 atoms, 4×4×4 k-mesh): from 12 s (bands at 14 k-points) to 63 s (bands at 148 k-points) on 16 vCPUs, summing to 4.8 min.", "Gaussian-process model of a hybrid's correction to the bands, 3 runs: 3 s each on 4 vCPUs (AMD EPYC), summing to 9 s.", "HSE06+SOC single point with band energies, 2 runs (7 atoms, 3×3×3 k-mesh, light settings): 91 s (bands at 15 k-points) and 3.5 min (bands at 19 k-points) on 16 vCPUs (Intel Xeon).", "BoltzTraP2, band interpolation and Boltzmann transport (7 atoms, 14 bands, 631 irreducible k-points): 19 s on 4 vCPUs (AMD EPYC).", "BoltzTraP2, band interpolation and search for valleys (7 atoms, 14 bands, 631 irreducible k-points): 12 s on 4 vCPUs (AMD EPYC).", "Together these used 2.8 vCPU-hours."]}}